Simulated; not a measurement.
{"formula": "Y8NiZn2", "space_group": "C2/m", "property": "orbital make-up of the electronic states", "method": {"name": "r²SCAN, with Löwdin's projections of the states", "program": "our DFT code", "known_error": "In our tests on 61 crystals, our DFT code and VASP agreed within 0.05 eV on a centre and 1 point on a share nine times in ten, but another choice of orbitals often changes a share by 10 to 60% of itself, and typically moves a centre by 0.1 eV, or by 0.3 for an early metal's d and 0.7 for a metal's p."}, "notes": ["Our DFT code projects the states on free atoms' orbitals, made orthogonal by Löwdin's method, and our own script averages over energy, so counts and shares are approximate.", "A shell's centre is the mean energy of the middle 80% of its filled states, over all its element's atoms, and its marks are the means around their 10% and 90% points. Its count includes its share of the bonds, so a formally empty shell has one too.", "In our tests against measurement (in arXiv:1505.05245 and arXiv:2007.11150), r²SCAN put the d states of Zn and Cd 1.6 to 3.2 eV too high.", "Energies are from the Fermi level, and states are counted down to −12 eV, or −17 for Y 4d and Zn 3d. A shell may have gaps between its marks, so its centre is a mean and needn't be a level. Weight in a distant band can pull a mark far out, and the centre too.", "Densities of states are of both spins, and are converged to about 5%, except beside narrow peaks and in dips. Those at the Fermi level are averaged over about 0.1 eV, so beside a steep edge they take in its tail.", "The rest of the states lies in shells that aren't named, such as most elements' outer s, or in no orbital, as between the atoms. Most metals' empty p shells aren't projected on, so their neighbours' counts and shares take in part of that weight.", "The d shell of Y is wide enough to take in part of the neighbours' states, so its weight in the filled states and at the Fermi level can be too high.", "The remaining notes are on the crystal's structure and ground state.", "r²SCAN can give a metal moments that are too large, or that the real one lacks, and can choose the wrong order."], "structure": {"cell": {"a": 17.726, "b": 5.118, "c": 6.736, "beta": 106.8}, "sites": [["Y", "4i", 0.0886, 0, 0.4396], ["Y", "4i", 0.1612, 0, 0.9718], ["Y", "4i", 0.2991, 0, 0.6775], ["Y", "4i", 0.4718, 0, 0.2085], ["Ni", "2a", 0, 0, 0], ["Zn", "4i", 0.3152, 0, 0.2713]], "relaxed_in": "r²SCAN", "starting_structure": "a calculated one from the Alexandria database"}, "values": {"filled_shells": {"Y 4d": {"electrons_per_atom": 2.2, "centre_eV": -1.34, "lower_mark_eV": -3.3, "upper_mark_eV": -0.3}, "Ni 3d": {"electrons_per_atom": 8.8, "centre_eV": -2.12, "lower_mark_eV": -2.7, "upper_mark_eV": -1.4}, "Zn 3d": {"electrons_per_atom": 9.9, "centre_eV": -7.26, "lower_mark_eV": -7.3, "upper_mark_eV": -7.2}}, "states_at_the_fermi_level_per_eV_per_atom": 0.49, "mean_states_per_eV_per_atom_in_ranges_from_the_fermi_level": {"−1.5 to 0 eV": 0.88, "−0.3 to 0 eV": 0.6, "0 to 0.3 eV": 0.79, "0 to 1.5 eV": 1.21}, "shares_at_the_fermi_level_percent": {"Y 4d": 78, "Ni 3d": 5, "the rest": 16}, "states_at_the_fermi_level_per_eV_per_atom_of_its_element": {"Y 4d": 0.53, "Ni 3d": 0.29, "Zn 3d": 0.009}}, "ground_state": {"method": "r²SCAN", "program": "our DFT code", "energy_above_hull_meV_per_atom": 61, "magnetic_order": "antiferromagnetic"}, "notes_on_the_results": {"notes": ["Within 1.5 eV of the Fermi level the density of states, per eV and atom and averaged over about 0.1 eV, is highest (1.52) at +1.30 eV. Within 1.5 eV of the Fermi level it is lowest (0.49) at the Fermi level."]}, "run_times": {"this_property": ["Our DFT code, r²SCAN single point with density of states, 2 runs (22 atoms, 126 k-points, 520-point k-mesh for the density of states, spin-polarised): 7.8 to 15 min each on 16 vCPUs (AMD EPYC)."]}}